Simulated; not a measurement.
{"formula": "Mn3GaVSe8", "space_group": "R3m", "property": "band gap", "method": {"name": "HSE06, without phonons or spin–orbit coupling", "program": "dft", "known_error": "In our tests HSE06 left no gap in two magnets that are measured to have one of about 1 eV or more."}, "notes": ["The calculation keeps the crystal's symmetry, so it could miss a gap that needs orbitals or charges to order, or atoms to pair.", "The remaining notes are on the crystal's structure and ground state.", "Without a U, r²SCAN can turn an insulating sulfide or selenide with moments into a metal, as r²SCAN did GaV₄S₈ in our tests, though most such metals had no gap in HSE06 either.", "r²SCAN can give a metal moments that are too large, or that the real one lacks, and can choose the wrong order."], "caution": "Some of these results are doubtful; see the notes after them.", "structure": {"cell": {"a": 7.429, "c": 18.204}, "sites": [["Mn", "9b", 0.157, 0.843, 0], ["Ga", "3a", 0, 0, 0.5405], ["V", "3a", 0, 0, 0.156], ["Se", "3a", 0, 0, 0.4062], ["Se", "3a", 0, 0, 0.9204], ["Se", "9b", 0.1553, 0.8447, 0.2512], ["Se", "9b", 0.1744, 0.8256, 0.7457]], "relaxed_in": "r²SCAN", "starting_structure": "a calculated one, made by putting other elements into a structure from the Materials Project or the Crystallography Open Database and relaxing it with the learned potential PET-OMat"}, "values": {"band_gap_eV": 0.0}, "ground_state": {"method": "r²SCAN", "program": "dft", "energy_above_hull_meV_per_atom": 39, "band_gap_eV": 0.0, "magnetic_order": "antiferromagnetic"}, "notes_on_the_results": {"notes": ["HSE06's state is the lower of two that were found with the d or f orbitals filled differently, by 4 meV per atom.", "The remaining notes are on the crystal's structure and ground state.", "The crystal's relaxation moved far from the starting structure."]}, "run_times": {"this_property": ["HSE06 single point with band energies, 2 runs (26 atoms, 25 k-points, bands at 5 k-points, spin-polarised): 13 to 25 min each on 32 vCPUs (AMD EPYC).", "PBEsol+U single point, 2 runs (26 atoms, 4 k-points, spin-polarised): 9 to 73 s each on 4 vCPUs.", "PBEsol+U search for the lowest filling of the orbitals (26 atoms, 4 k-points, spin-polarised, light settings): 10 min on 4 vCPUs (AMD EPYC 9R45).", "Together these used 21 vCPU-hours."]}}